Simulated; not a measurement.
{"formula": "Sr2Cu4AuAs3", "space_group": "P-4m2", "property": "Bader charges", "method": {"name": "r²SCAN, with Bader's analysis of the density", "program": "our DFT code", "known_error": "In our tests on over 100 crystals, our DFT code's and VASP's mean charges of an element differed by 0.01 e in the median, and by about 0.3 e at most, in perchlorates, where our DFT code's match a calculation with all the electrons."}, "notes": ["Sites are numbered by element in the order of the structure's list, and are given only where an element's atoms differ by 0.05 e or more.", "A Bader charge is not an oxidation state: in a salt it's usually smaller, and in an alloy it also counts how the atoms share the space.", "Our own script averages the atoms' charges, and gives any maximum of the density on a bond between two like atoms of a non-metal or metalloid to those atoms.", "Electrons between the atoms, as in an electride, count as an atom's unless the density has a maximum there.", "The values leave out spin–orbit coupling."], "values": {"mean_charges_e": {"Sr": 1.42, "Cu": 0.08, "Au": -0.63, "As": -0.85}, "charges_of_unlike_sites_e": {"Cu1": 0.11, "Cu2": 0.11, "Cu3": 0.06, "As1": -0.59, "As2": -0.98}, "mean_basin_volumes_Å3": {"Sr": 17.9, "Cu": 14.5, "Au": 23.2, "As": 23.7}}, "structure": {"cell": {"a": 4.312, "c": 10.117}, "sites": [["Sr", "2g", 0, 0.5, 0.2443], ["Cu", "1a", 0, 0, 0], ["Cu", "1b", 0.5, 0.5, 0], ["Cu", "2g", 0, 0.5, 0.6327], ["Au", "1c", 0.5, 0.5, 0.5], ["As", "1d", 0, 0, 0.5], ["As", "2g", 0, 0.5, 0.8692]], "relaxed_in": "r²SCAN", "starting_structure": "a calculated one from the Alexandria database"}, "ground_state": {"method": "r²SCAN", "program": "our DFT code", "energy_above_hull_meV_per_atom": 51, "magnetic_order": "none"}, "run_times": {"this_property": ["Our DFT code, r²SCAN single point with Bader charges (10 atoms, 486 k-points): 52 s on 4 vCPUs (AMD EPYC)."]}}